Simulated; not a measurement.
{"formula": "YRuIn3", "space_group": "Pm-3m", "property": "Mössbauer parameters", "of": {"nucleus": "99Ru"}, "method": {"name": "r²SCAN", "program": "dft", "known_error": "In our tests its isomer shifts missed 11 measured ones by 0.06 mm/s on average, of a range of 1.9."}, "notes": ["The parameters are for atoms at rest. Velocities are for the γ ray of 89.4 keV. The coupling is eQVzz, for the excited level's tabulated quadrupole moment Q of +231 mb (Stone, IAEA, INDC(NDS)-0833, 2021).", "The isomer shift is against Ru metal, from the density at the nucleus by a straight line that is fitted to the measured shifts of 11 sites. Four of those are complex ions, which we calculated in salts of our own choice. We haven't compared this nucleus's calculated couplings with measured ones.", "Spin–orbit coupling is left out, which can move the gradients at and beside In. In our tests it moved some heavy elements' by next to nothing, and Bi's in Bi₂Se₃ by over half."], "structure": {"cell": {"a": 6.833}, "sites": [["Y", "3c", 0, 0.5, 0.5], ["Ru", "3d", 0.5, 0, 0], ["In", "1b", 0.5, 0.5, 0.5], ["In", "8g", 0.2179, 0.2179, 0.2179]], "relaxed_in": "r²SCAN", "starting_structure": "a guess, made by putting other elements into another crystal's structure, and relaxing or resizing it with learned potentials"}, "values": {"sites": {"Ru": {"isomer_shift_mm_per_s": -0.63, "quadrupole_coupling_mm_per_s": 0.16, "Vzz_1e21_V_per_m2": 2.09, "asymmetry": 0, "Vzz_axis": "along ⟨100⟩"}}}, "ground_state": {"method": "r²SCAN", "program": "dft", "energy_above_hull_meV_per_atom": 11, "magnetic_order": "none"}, "notes_on_the_results": {"notes": ["By Löwdin's projections, Ru's d orbitals hold 7.56 electrons, and dxy + dx²−y² − (dxz + dyz)/2 − dz² is +0.02, with z along the axis of Vzz. These counts move charge from anions to cations, so they compare only between sites with like neighbours, and to about 0.03 electron. A positive imbalance makes Vzz more positive, but uneven p orbitals, which aren't counted, often outweigh it."]}, "run_times": {"this_property": ["r²SCAN single point with electric field gradients (15 atoms, 686 k-points): 9 s on 16 vCPUs (AMD EPYC).", "r²SCAN single point with electric field gradients (15 atoms, 250 k-points): 14 s on 4 vCPUs (AMD EPYC).", "r²SCAN single point (15 atoms, 250 k-points): 20 s on 4 vCPUs (AMD EPYC).", "Together these used 4.7 vCPU-minutes."]}}